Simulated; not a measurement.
{"formula": "KCd3Cl7·4H2O", "space_group": "P2_1/m", "property": "band gap", "method": {"name": "HSE06, without phonons or spin–orbit coupling, but for the values that name the coupling", "program": "dft", "known_error": "In our tests on crystals other than halides to which it gave 4 to 6 eV, HSE06 missed 14 measured band gaps by 0.4 eV on average, nearly always too narrow, and 28 edges of absorption by as much, either way."}, "notes": ["Coordinates of k are in the reciprocal axes of the conventional cell."], "values": {"band_gap_eV": 4.98, "gap_type": "indirect", "valence_top_at": "zone-boundary point k = (0.5, 0, 0)", "conduction_bottom_at": "Γ", "least_direct_gap_eV": 5.04, "least_direct_gap_at": "Γ", "band_gap_with_spin_orbit_eV": 4.98}, "structure": {"cell": {"a": 6.636, "b": 15.994, "c": 6.87, "beta": 91.26}, "sites": [["K", "2e", 0.041, 0.25, 0.6704], ["Cd", "2a", 0, 0, 0], ["Cd", "4f", 0.4955, 0.0956, 0.8305], ["O", "2e", 0.4751, 0.25, 0.3407], ["O", "2e", 0.8781, 0.25, 0.3074], ["O", "4f", 0.3164, 0.1248, 0.5472], ["H", "2e", 0.4188, 0.25, 0.2093], ["H", "2e", 0.623, 0.25, 0.3249], ["H", "4f", 0.0802, 0.7024, 0.7694], ["H", "4f", 0.2735, 0.0755, 0.4737], ["H", "4f", 0.3877, 0.1621, 0.4566], ["Cl", "2e", 0.6174, 0.25, 0.8481], ["Cl", "4f", 0.1778, 0.1415, 0.0333], ["Cl", "4f", 0.1751, 0.55, 0.3293], ["Cl", "4f", 0.3315, 0.5561, 0.8265]], "relaxed_in": "r²SCAN+rVV10", "starting_structure": "a measured one from the Crystallography Open Database"}, "ground_state": {"method": "r²SCAN+rVV10", "program": "dft", "energy_above_hull_meV_per_atom": 0, "band_gap_eV": 4.16, "magnetic_order": "none"}, "notes_on_the_results": {"notes": ["Spin–orbit coupling doesn't change the gap in r²SCAN on this structure, and so is taken not to change HSE06's."]}, "run_times": {"this_property": ["HSE06 single point with band energies (46 atoms, 8 k-points, bands at 5 k-points): 31 s on 32 vCPUs (AMD EPYC).", "r²SCAN single point, 2 runs (46 atoms): 12 s (16 k-points) and 19 s (60 k-points) on 16 vCPUs (AMD EPYC).", "r²SCAN single point with band energies, 2 runs (46 atoms, 16 k-points): 18 s (bands at 20 k-points) and 29 s (bands at 47 k-points) on 16 vCPUs (AMD EPYC).", "r²SCAN+SOC single point with band energies (46 atoms, 16 k-points, with a search for the band edges over many further k-points): 39 s on 16 vCPUs (AMD EPYC).", "Together these used 48 vCPU-minutes.", "Of these, the runs added for a study of the band edges with spin–orbit coupling (methods run: r²SCAN, r²SCAN+SOC) used 31 vCPU-minutes.", "A calculation may also rest on runs that weren't added for it."]}}